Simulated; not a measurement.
{"formula": "Zr2CN", "space_group": "P4/mmm", "property": "shifts of the vibrations at Γ with pressure", "method": {"name": "harmonic modes at Γ, from force constants by perturbation theory in r²SCAN, in cells with 2% less and more volume, with the shape and atoms relaxed", "program": "The DFT code, with our own scripts for the modes and their slopes", "known_error": "In our only test on a metal, Sb, the slope was nearly twice the measured one, while in 14 insulators without moments, half of 62 measured slopes, all under 10 cm⁻¹ per GPa, were met within 0.4."}, "notes": ["A Grüneisen parameter is −d ln ν/d ln V, and a slope is that times the frequency over the bulk modulus, both at zero pressure and 0 K.", "In our tests on 20 non-magnetic metals in r²SCAN, 1.5 times the k-points along each axis changed the highest line's Grüneisen parameter by 3% or less in 18, and by 10 and 14% in the other two.", "In our tests, two codes' Grüneisen parameters differed by up to 0.15 for lines above 170 cm⁻¹, and mostly by up to 0.4 for those from 90 to 150, and none under 90 was compared.", "The k-points can move a metal's low modes far: in our tests a denser mesh raised one by half in one metal, and made a large imaginary one real in another."], "caution": "Some of these results are doubtful; see the notes after them.", "values": {"highest_mode_slope_cm-1_per_GPa": 3.3, "highest_mode_gruneisen_parameter": 1.59, "least_gruneisen_parameter_of_modes_from_50_cm-1": 1.44, "modes": [{"frequency_cm-1": 213, "symmetry": "Eu", "allowed_in": "infrared", "gruneisen_parameter": 1.44, "slope_cm-1_per_GPa": 1.2, "kinetic_energy_and_motion": "Zr 99%"}, {"frequency_cm-1": 252, "symmetry": "A2u", "allowed_in": "infrared", "gruneisen_parameter": 2.29, "slope_cm-1_per_GPa": 2.3, "kinetic_energy_and_motion": "Zr 99%"}, {"frequency_cm-1": 451, "symmetry": "Eu", "allowed_in": "infrared", "gruneisen_parameter": 1.96, "slope_cm-1_per_GPa": 3.6, "kinetic_energy_and_motion": "N 93%; stretches Zr–N"}, {"frequency_cm-1": 468, "symmetry": "A2u", "allowed_in": "infrared", "gruneisen_parameter": 1.75, "slope_cm-1_per_GPa": 3.3, "kinetic_energy_and_motion": "N 91%; stretches Zr–N"}, {"frequency_cm-1": 507, "symmetry": "A2u", "allowed_in": "infrared", "gruneisen_parameter": 1.46, "slope_cm-1_per_GPa": 3.0, "kinetic_energy_and_motion": "C 94%; stretches Zr–C"}, {"frequency_cm-1": 511, "symmetry": "Eu", "allowed_in": "infrared", "gruneisen_parameter": 1.59, "slope_cm-1_per_GPa": 3.3, "kinetic_energy_and_motion": "C 94%; stretches Zr–C"}], "bulk_modulus_GPa": 248, "percent_change_of_axes_for_1_percent_of_volume": {"a": 0.33, "c": 0.33}}, "structure": {"cell": {"a": 3.289, "c": 4.642}, "sites": [["Zr", "1a", 0, 0, 0], ["Zr", "1d", 0.5, 0.5, 0.5], ["C", "1b", 0, 0, 0.5], ["N", "1c", 0.5, 0.5, 0]], "relaxed_in": "r²SCAN", "starting_structure": "a calculated one from the Open Quantum Materials Database"}, "ground_state": {"method": "r²SCAN", "program": "dft", "energy_above_hull_meV_per_atom": 9, "magnetic_order": "none"}, "notes_on_the_results": {"notes": ["If it's really a metal, free electrons largely hide the infrared lines.", "A separate calculation of its harmonic spectrum, by frozen waves, found no imaginary mode at its own wavevectors.", "The remaining notes are on the crystal's structure and ground state.", "The crystal lies 9 meV per atom above another structure of this formula, one from our own calculations in space group I4_1/amd."]}, "run_times": {"this_property": ["r²SCAN relaxation in a fixed cell, 5 runs (4 atoms, 3,920 k-points, 1 step): 5 to 11 s each on 16 vCPUs, summing to 43 s.", "r²SCAN DFPT Γ-point phonons with their ground state, 3 runs (4 atoms, 3,920 k-points): 81 s to 4.7 min each on 16 vCPUs, summing to 10 min.", "Together these used 2.8 vCPU-hours."]}}